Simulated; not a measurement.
{"series": "A free film of polar orthorhombic (Pca2₁) ZrO2 with (100) faces, at its crystal's own lattice, with 2 × (H2O taken up) on each face of the cell", "what_changes": "the thickness", "about": "These values are gathered from the members' own records, and the series may have further members that aren't given here. A pair of members is compared in the methods that have both. The methods disagree on it if two put it in opposite orders, each by more than any stated margin, and it's otherwise too close to tell if one is within that margin. Signs are counted likewise. A percentage is null where the mean size is within the margin. Agreement between methods doesn't show that they're right.", "quantities": [{"quantity": "the mean surface energy of its two faces, against free H2O at 0 K, in J/m²", "methods_and_checks": ["Single points, in VASP unless another code is named, on r²SCAN+rVV10 structures that the learned potential PET-MAD searched, at 0 K with static nuclei. One-shot HSE06 is HSE06's energy and levels on r²SCAN+rVV10's orbitals, without self-consistency. r²SCAN+rVV10's adsorption energies of water, with no vibrations, against 10 heats measured on oxides' powders: 39% off on average (our mark is 25%), and 10 are too large in size; the changes between them are 59% off (mark 50%), and 26 of 33 go the right way. This missed our marks. r²SCAN+rVV10's adsorption energies of water and ammonia, with no vibrations, against 6 from thermal desorption off single faces of TiO2 and MgO: 24% off on average (our mark is 25%), and 5 are too large in size; the changes between them are 40% off (mark 50%), and 6 of 6 go the right way. This met our marks. r²SCAN+rVV10's surface energies with water, against 7 measured on powders: 62% off on average (our mark is 25%), and 0 are too large in size; the changes between them are 92% off (mark 50%), and 13 of 17 go the right way. This missed our marks. A search with twice the effort, from another seed, found a lower form, by over 0.02 J/m², in 3 of 34 films with an ending or moved ions that keep their phase. The largest gain was 0.09 J/m², or 8% of their mean surface energy. The records give the forms so found, but a film with no such start may have missed as much."], "members": [{"member": "2 layers", "note": "Its polar shift is only rough, and can be off by up to 40% of the crystal's. It's taken from its middle cations' bonded anions alone, as the film is too thin or too rearranged for their whole cages.", "r²SCAN+rVV10": -0.098, "r²SCAN": -0.13, "PBEsol": -0.193, "LDA": -0.479, "one-shot HSE06": -0.003, "HSE06": -0.008}, {"member": "4 layers", "note": "The bare film that its change counts from is only metastable, 0.44 J/m² over one that has left the phase, in r²SCAN+rVV10.", "r²SCAN+rVV10": -0.092, "r²SCAN": -0.133, "PBEsol": -0.191, "LDA": -0.473, "one-shot HSE06": -0.008, "HSE06": -0.013}, {"member": "6 layers", "note": "The bare film that its change counts from is only metastable, 0.03 J/m² over one that has left the phase, in r²SCAN+rVV10.", "r²SCAN+rVV10": -0.089, "r²SCAN": -0.132, "PBEsol": -0.192, "LDA": -0.478, "one-shot HSE06": -0.009, "HSE06": -0.014}, {"member": "8 layers", "r²SCAN+rVV10": -0.089, "r²SCAN": -0.133, "PBEsol": -0.192, "LDA": -0.478, "one-shot HSE06": -0.009, "HSE06": -0.014}], "agreement": {"margin": 0.02, "all methods": {"on_each_member's_sign": {"agree": 0, "disagree": 0, "too_close_to_tell": 4}, "on_each_pair's_order": {"agree": 0, "disagree": 0, "too_close_to_tell": 6}}, "r²SCAN against r²SCAN+rVV10": {"on_each_member's_sign": {"agree": 4, "disagree": 0}, "on_each_pair's_order": {"agree": 0, "disagree": 0, "too_close_to_tell": 6}, "mean_difference": -0.04, "mean_absolute_difference_as_percent_of_the_mean_size": 43.5, "mean_absolute_difference_in_changes_between_members_as_percent_of_their_mean_size": null}, "PBEsol against r²SCAN+rVV10": {"on_each_member's_sign": {"agree": 4, "disagree": 0}, "on_each_pair's_order": {"agree": 0, "disagree": 0, "too_close_to_tell": 6}, "mean_difference": -0.1, "mean_absolute_difference_as_percent_of_the_mean_size": 108.7, "mean_absolute_difference_in_changes_between_members_as_percent_of_their_mean_size": null}, "LDA against r²SCAN+rVV10": {"on_each_member's_sign": {"agree": 4, "disagree": 0}, "on_each_pair's_order": {"agree": 0, "disagree": 0, "too_close_to_tell": 6}, "mean_difference": -0.385, "mean_absolute_difference_as_percent_of_the_mean_size": 418.5, "mean_absolute_difference_in_changes_between_members_as_percent_of_their_mean_size": null}, "one-shot HSE06 against r²SCAN+rVV10": {"on_each_member's_sign": {"agree": 0, "disagree": 0, "too_close_to_tell": 4}, "on_each_pair's_order": {"agree": 0, "disagree": 0, "too_close_to_tell": 6}, "mean_difference": 0.0847, "mean_absolute_difference_as_percent_of_the_mean_size": 92.1, "mean_absolute_difference_in_changes_between_members_as_percent_of_their_mean_size": null}, "HSE06 against r²SCAN+rVV10": {"on_each_member's_sign": {"agree": 0, "disagree": 0, "too_close_to_tell": 4}, "on_each_pair's_order": {"agree": 0, "disagree": 0, "too_close_to_tell": 6}, "mean_difference": 0.0798, "mean_absolute_difference_as_percent_of_the_mean_size": 86.7, "mean_absolute_difference_in_changes_between_members_as_percent_of_their_mean_size": null}}}, {"quantity": "the film's energy over the compound's usual crystal, against free H2O at 0 K, in meV per cation", "methods_and_checks": ["Single points, in VASP unless another code is named, on r²SCAN+rVV10 structures that the learned potential PET-MAD searched, at 0 K with static nuclei. One-shot HSE06 is HSE06's energy and levels on r²SCAN+rVV10's orbitals, without self-consistency. r²SCAN+rVV10's adsorption energies of water, with no vibrations, against 10 heats measured on oxides' powders: 39% off on average (our mark is 25%), and 10 are too large in size; the changes between them are 59% off (mark 50%), and 26 of 33 go the right way. This missed our marks. r²SCAN+rVV10's adsorption energies of water and ammonia, with no vibrations, against 6 from thermal desorption off single faces of TiO2 and MgO: 24% off on average (our mark is 25%), and 5 are too large in size; the changes between them are 40% off (mark 50%), and 6 of 6 go the right way. This met our marks. r²SCAN+rVV10's surface energies with water, against 7 measured on powders: 62% off on average (our mark is 25%), and 0 are too large in size; the changes between them are 92% off (mark 50%), and 13 of 17 go the right way. This missed our marks. A search with twice the effort, from another seed, found a lower form, by over 0.02 J/m², in 3 of 34 films with an ending or moved ions that keep their phase. The largest gain was 0.09 J/m², or 8% of their mean surface energy. The records give the forms so found, but a film with no such start may have missed as much."], "members": [{"member": "2 layers", "note": "Its polar shift is only rough, and can be off by up to 40% of the crystal's. It's taken from its middle cations' bonded anions alone, as the film is too thin or too rearranged for their whole cages.", "r²SCAN+rVV10": -43.9, "r²SCAN": -54.1, "PBEsol": -102.8, "LDA": -344.7, "one-shot HSE06": 59.7, "HSE06": 55.9}, {"member": "4 layers", "note": "The bare film that its change counts from is only metastable, 0.44 J/m² over one that has left the phase, in r²SCAN+rVV10.", "r²SCAN+rVV10": -2.0, "r²SCAN": -3.6, "PBEsol": -24.4, "LDA": -150.0, "one-shot HSE06": 59.3, "HSE06": 57.6}, {"member": "6 layers", "note": "The bare film that its change counts from is only metastable, 0.03 J/m² over one that has left the phase, in r²SCAN+rVV10.", "r²SCAN+rVV10": 11.0, "r²SCAN": 14.7, "PBEsol": 0.9, "LDA": -88.0, "one-shot HSE06": 60.1, "HSE06": 59.1}, {"member": "8 layers", "r²SCAN+rVV10": 16.9, "r²SCAN": 23.3, "PBEsol": 13.7, "LDA": -55.9, "one-shot HSE06": 60.5, "HSE06": 59.9}], "agreement": {"margin": 3.0, "all methods": {"on_each_member's_sign": {"agree": 0, "disagree": 4}, "on_each_pair's_order": {"agree": 0, "disagree": 0, "too_close_to_tell": 6}}, "r²SCAN against r²SCAN+rVV10": {"on_each_member's_sign": {"agree": 3, "disagree": 0, "too_close_to_tell": 1}, "on_each_pair's_order": {"agree": 6, "disagree": 0}, "mean_difference": -0.425, "mean_absolute_difference_as_percent_of_the_mean_size": 29.7, "mean_absolute_difference_in_changes_between_members_as_percent_of_their_mean_size": 28.2}, "PBEsol against r²SCAN+rVV10": {"on_each_member's_sign": {"agree": 2, "disagree": 0, "too_close_to_tell": 2}, "on_each_pair's_order": {"agree": 6, "disagree": 0}, "mean_difference": -23.6, "mean_absolute_difference_as_percent_of_the_mean_size": 128.2, "mean_absolute_difference_in_changes_between_members_as_percent_of_their_mean_size": 91.8}, "LDA against r²SCAN+rVV10": {"on_each_member's_sign": {"agree": 1, "disagree": 2, "too_close_to_tell": 1}, "on_each_pair's_order": {"agree": 6, "disagree": 0}, "mean_difference": -155.0, "mean_absolute_difference_as_percent_of_the_mean_size": 840.9, "mean_absolute_difference_in_changes_between_members_as_percent_of_their_mean_size": 375.1}, "one-shot HSE06 against r²SCAN+rVV10": {"on_each_member's_sign": {"agree": 2, "disagree": 1, "too_close_to_tell": 1}, "on_each_pair's_order": {"agree": 0, "disagree": 0, "too_close_to_tell": 6}, "mean_difference": 64.4, "mean_absolute_difference_as_percent_of_the_mean_size": 349.1, "mean_absolute_difference_in_changes_between_members_as_percent_of_their_mean_size": 98.4}, "HSE06 against r²SCAN+rVV10": {"on_each_member's_sign": {"agree": 2, "disagree": 1, "too_close_to_tell": 1}, "on_each_pair's_order": {"agree": 2, "disagree": 0, "too_close_to_tell": 4}, "mean_difference": 62.6, "mean_absolute_difference_as_percent_of_the_mean_size": 339.4, "mean_absolute_difference_in_changes_between_members_as_percent_of_their_mean_size": 93.1}}}, {"quantity": "the film's gap, in eV", "methods_and_checks": ["Single points, in VASP unless another code is named, on r²SCAN+rVV10 structures that the learned potential PET-MAD searched, at 0 K with static nuclei. One-shot HSE06 is HSE06's energy and levels on r²SCAN+rVV10's orbitals, without self-consistency. The crystals' ionisation energies in HSE06, one-shot or self-consistent, against 9 from photoemission on oxides and GaN: 7% off on average (our mark is 10%), and 3 are too large in size; the changes between them are 71% off (mark 50%), and 24 of 27 go the right way. This missed our marks. A search with twice the effort, from another seed, found a lower form, by over 0.02 J/m², in 3 of 34 films with an ending or moved ions that keep their phase. The largest gain was 0.09 J/m², or 8% of their mean surface energy. The records give the forms so found, but a film with no such start may have missed as much. With hydrogen on the faces, the levels depend on which of several nearly tied arrangements is lowest. In 33 of our first 94 watered films with several forms, those within 0.1 eV of each other differed by over 0.5 eV in the vacuum's step, and by up to 1.9 eV, or 30% of an ionisation energy. One-shot gaps are wider than self-consistent ones by 10% in TiO2, 32% in CeO2, and within 5% of them in our other compounds that had both."], "members": [{"member": "2 layers", "note": "Its polar shift is only rough, and can be off by up to 40% of the crystal's. It's taken from its middle cations' bonded anions alone, as the film is too thin or too rearranged for their whole cages.", "r²SCAN+rVV10": 4.77, "one-shot HSE06": 6.01, "HSE06": 5.91}, {"member": "4 layers", "note": "The bare film that its change counts from is only metastable, 0.44 J/m² over one that has left the phase, in r²SCAN+rVV10.", "r²SCAN+rVV10": 4.64, "one-shot HSE06": 5.87, "HSE06": 5.78}, {"member": "6 layers", "note": "The bare film that its change counts from is only metastable, 0.03 J/m² over one that has left the phase, in r²SCAN+rVV10.", "r²SCAN+rVV10": 4.56, "one-shot HSE06": 5.78, "HSE06": 5.69}, {"member": "8 layers", "r²SCAN+rVV10": 4.49, "one-shot HSE06": 5.72, "HSE06": 5.62}], "agreement": {"margin": 0.05, "all methods": {"on_each_member's_sign": {"agree": 4, "disagree": 0}, "on_each_pair's_order": {"agree": 6, "disagree": 0}}, "one-shot HSE06 against r²SCAN+rVV10": {"on_each_member's_sign": {"agree": 4, "disagree": 0}, "on_each_pair's_order": {"agree": 6, "disagree": 0}, "mean_difference": 1.23, "mean_absolute_difference_as_percent_of_the_mean_size": 26.7, "mean_absolute_difference_in_changes_between_members_as_percent_of_their_mean_size": 6.5}, "HSE06 against r²SCAN+rVV10": {"on_each_member's_sign": {"agree": 4, "disagree": 0}, "on_each_pair's_order": {"agree": 6, "disagree": 0}, "mean_difference": 1.14, "mean_absolute_difference_as_percent_of_the_mean_size": 24.6, "mean_absolute_difference_in_changes_between_members_as_percent_of_their_mean_size": 4.3}}}, {"quantity": "the crystal's ionisation energy through the film's faces, as their mean, in eV", "methods_and_checks": ["Single points, in VASP unless another code is named, on r²SCAN+rVV10 structures that the learned potential PET-MAD searched, at 0 K with static nuclei. One-shot HSE06 is HSE06's energy and levels on r²SCAN+rVV10's orbitals, without self-consistency. The crystals' ionisation energies in HSE06, one-shot or self-consistent, against 9 from photoemission on oxides and GaN: 7% off on average (our mark is 10%), and 3 are too large in size; the changes between them are 71% off (mark 50%), and 24 of 27 go the right way. This missed our marks. A search with twice the effort, from another seed, found a lower form, by over 0.02 J/m², in 3 of 34 films with an ending or moved ions that keep their phase. The largest gain was 0.09 J/m², or 8% of their mean surface energy. The records give the forms so found, but a film with no such start may have missed as much. With hydrogen on the faces, the levels depend on which of several nearly tied arrangements is lowest. In 33 of our first 94 watered films with several forms, those within 0.1 eV of each other differed by over 0.5 eV in the vacuum's step, and by up to 1.9 eV, or 30% of an ionisation energy. One-shot gaps are wider than self-consistent ones by 10% in TiO2, 32% in CeO2, and within 5% of them in our other compounds that had both."], "members": [{"member": "2 layers", "note": "Its polar shift is only rough, and can be off by up to 40% of the crystal's. It's taken from its middle cations' bonded anions alone, as the film is too thin or too rearranged for their whole cages.", "r²SCAN+rVV10": 6.14, "one-shot HSE06": 6.89, "HSE06": 6.88}, {"member": "4 layers", "note": "The bare film that its change counts from is only metastable, 0.44 J/m² over one that has left the phase, in r²SCAN+rVV10.", "r²SCAN+rVV10": 6.28, "one-shot HSE06": 7.03, "HSE06": 7.02}, {"member": "6 layers", "note": "The bare film that its change counts from is only metastable, 0.03 J/m² over one that has left the phase, in r²SCAN+rVV10.", "r²SCAN+rVV10": 6.29, "one-shot HSE06": 7.04, "HSE06": 7.02}, {"member": "8 layers", "r²SCAN+rVV10": 6.3, "one-shot HSE06": 7.04, "HSE06": 7.04}], "agreement": {"margin": 0.05, "all methods": {"on_each_member's_sign": {"agree": 4, "disagree": 0}, "on_each_pair's_order": {"agree": 3, "disagree": 0, "too_close_to_tell": 3}}, "one-shot HSE06 against r²SCAN+rVV10": {"on_each_member's_sign": {"agree": 4, "disagree": 0}, "on_each_pair's_order": {"agree": 3, "disagree": 0, "too_close_to_tell": 3}, "mean_difference": 0.748, "mean_absolute_difference_as_percent_of_the_mean_size": 12.0, "mean_absolute_difference_in_changes_between_members_as_percent_of_their_mean_size": 6.1}, "HSE06 against r²SCAN+rVV10": {"on_each_member's_sign": {"agree": 4, "disagree": 0}, "on_each_pair's_order": {"agree": 3, "disagree": 0, "too_close_to_tell": 3}, "mean_difference": 0.737, "mean_absolute_difference_as_percent_of_the_mean_size": 11.8, "mean_absolute_difference_in_changes_between_members_as_percent_of_their_mean_size": 6.1}}}, {"quantity": "the mean surface stress, in N/m", "methods_and_checks": ["Single points, in VASP unless another code is named, on r²SCAN+rVV10 structures that the learned potential PET-MAD searched, at 0 K with static nuclei. One-shot HSE06 is HSE06's energy and levels on r²SCAN+rVV10's orbitals, without self-consistency. It hasn't been checked against measurements. A search with twice the effort, from another seed, found a lower form, by over 0.02 J/m², in 3 of 34 films with an ending or moved ions that keep their phase. The largest gain was 0.09 J/m², or 8% of their mean surface energy. The records give the forms so found, but a film with no such start may have missed as much."], "members": [{"member": "2 layers", "note": "Its polar shift is only rough, and can be off by up to 40% of the crystal's. It's taken from its middle cations' bonded anions alone, as the film is too thin or too rearranged for their whole cages.", "r²SCAN+rVV10": -0.14}, {"member": "4 layers", "note": "The bare film that its change counts from is only metastable, 0.44 J/m² over one that has left the phase, in r²SCAN+rVV10.", "r²SCAN+rVV10": -0.27}, {"member": "6 layers", "note": "The bare film that its change counts from is only metastable, 0.03 J/m² over one that has left the phase, in r²SCAN+rVV10.", "r²SCAN+rVV10": -0.4}, {"member": "8 layers", "r²SCAN+rVV10": -0.37}]}, {"quantity": "the polar shift in the film's middle, as a percentage of the crystal's", "methods_and_checks": ["Single points, in VASP unless another code is named, on r²SCAN+rVV10 structures that the learned potential PET-MAD searched, at 0 K with static nuclei. One-shot HSE06 is HSE06's energy and levels on r²SCAN+rVV10's orbitals, without self-consistency. It hasn't been checked against measurements. A search with twice the effort, from another seed, found a lower form, by over 0.02 J/m², in 3 of 34 films with an ending or moved ions that keep their phase. The largest gain was 0.09 J/m², or 8% of their mean surface energy. The records give the forms so found, but a film with no such start may have missed as much. With hydrogen on the faces, the levels depend on which of several nearly tied arrangements is lowest. In 33 of our first 94 watered films with several forms, those within 0.1 eV of each other differed by over 0.5 eV in the vacuum's step, and by up to 1.9 eV, or 30% of an ionisation energy."], "members": [{"member": "2 layers", "note": "Its polar shift is only rough, and can be off by up to 40% of the crystal's. It's taken from its middle cations' bonded anions alone, as the film is too thin or too rearranged for their whole cages."}, {"member": "4 layers", "note": "The bare film that its change counts from is only metastable, 0.44 J/m² over one that has left the phase, in r²SCAN+rVV10.", "r²SCAN+rVV10": 95.0}, {"member": "6 layers", "note": "The bare film that its change counts from is only metastable, 0.03 J/m² over one that has left the phase, in r²SCAN+rVV10.", "r²SCAN+rVV10": 97.0}, {"member": "8 layers", "r²SCAN+rVV10": 98.0}]}, {"quantity": "the energy of the change from the bare film, against free H2O at 0 K, in eV for each (H2O taken up)", "methods_and_checks": ["Single points, in VASP unless another code is named, on r²SCAN+rVV10 structures that the learned potential PET-MAD searched, at 0 K with static nuclei. One-shot HSE06 is HSE06's energy and levels on r²SCAN+rVV10's orbitals, without self-consistency. r²SCAN+rVV10's adsorption energies of water, with no vibrations, against 10 heats measured on oxides' powders: 39% off on average (our mark is 25%), and 10 are too large in size; the changes between them are 59% off (mark 50%), and 26 of 33 go the right way. This missed our marks. r²SCAN+rVV10's adsorption energies of water and ammonia, with no vibrations, against 6 from thermal desorption off single faces of TiO2 and MgO: 24% off on average (our mark is 25%), and 5 are too large in size; the changes between them are 40% off (mark 50%), and 6 of 6 go the right way. This met our marks. r²SCAN+rVV10's surface energies with water, against 7 measured on powders: 62% off on average (our mark is 25%), and 0 are too large in size; the changes between them are 92% off (mark 50%), and 13 of 17 go the right way. This missed our marks. A search with twice the effort, from another seed, found a lower form, by over 0.02 J/m², in 3 of 34 films with an ending or moved ions that keep their phase. The largest gain was 0.09 J/m², or 8% of their mean surface energy. The records give the forms so found, but a film with no such start may have missed as much."], "members": [{"member": "4 layers", "note": "The bare film that its change counts from is only metastable, 0.44 J/m² over one that has left the phase, in r²SCAN+rVV10.", "r²SCAN+rVV10": -1.79, "r²SCAN": -1.623, "PBEsol": -1.581, "LDA": -2.015, "one-shot HSE06": -1.416, "HSE06": -1.418}, {"member": "6 layers", "note": "The bare film that its change counts from is only metastable, 0.03 J/m² over one that has left the phase, in r²SCAN+rVV10.", "r²SCAN+rVV10": -1.49, "r²SCAN": -1.315, "PBEsol": -1.324, "LDA": -1.78, "one-shot HSE06": -1.109, "HSE06": -1.114}, {"member": "8 layers", "r²SCAN+rVV10": -1.497, "r²SCAN": -1.321, "PBEsol": -1.33, "LDA": -1.786, "one-shot HSE06": -1.115, "HSE06": -1.119}], "agreement": {"margin": 0.03, "all methods": {"on_each_member's_sign": {"agree": 3, "disagree": 0}, "on_each_pair's_order": {"agree": 2, "disagree": 0, "too_close_to_tell": 1}}, "r²SCAN against r²SCAN+rVV10": {"on_each_member's_sign": {"agree": 3, "disagree": 0}, "on_each_pair's_order": {"agree": 2, "disagree": 0, "too_close_to_tell": 1}, "mean_difference": 0.173, "mean_absolute_difference_as_percent_of_the_mean_size": 10.8, "mean_absolute_difference_in_changes_between_members_as_percent_of_their_mean_size": 3.0}, "PBEsol against r²SCAN+rVV10": {"on_each_member's_sign": {"agree": 3, "disagree": 0}, "on_each_pair's_order": {"agree": 2, "disagree": 0, "too_close_to_tell": 1}, "mean_difference": 0.181, "mean_absolute_difference_as_percent_of_the_mean_size": 11.3, "mean_absolute_difference_in_changes_between_members_as_percent_of_their_mean_size": 14.3}, "LDA against r²SCAN+rVV10": {"on_each_member's_sign": {"agree": 3, "disagree": 0}, "on_each_pair's_order": {"agree": 2, "disagree": 0, "too_close_to_tell": 1}, "mean_difference": -0.268, "mean_absolute_difference_as_percent_of_the_mean_size": 16.8, "mean_absolute_difference_in_changes_between_members_as_percent_of_their_mean_size": 21.7}, "one-shot HSE06 against r²SCAN+rVV10": {"on_each_member's_sign": {"agree": 3, "disagree": 0}, "on_each_pair's_order": {"agree": 2, "disagree": 0, "too_close_to_tell": 1}, "mean_difference": 0.379, "mean_absolute_difference_as_percent_of_the_mean_size": 23.8, "mean_absolute_difference_in_changes_between_members_as_percent_of_their_mean_size": 2.7}, "HSE06 against r²SCAN+rVV10": {"on_each_member's_sign": {"agree": 3, "disagree": 0}, "on_each_pair's_order": {"agree": 2, "disagree": 0, "too_close_to_tell": 1}, "mean_difference": 0.375, "mean_absolute_difference_as_percent_of_the_mean_size": 23.6, "mean_absolute_difference_in_changes_between_members_as_percent_of_their_mean_size": 2.0}}}]}